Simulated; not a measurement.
{"series": "Selective deposition: a molecule's loss from a layer of Si(nPr)(OMe)₃ [trimethoxy(propyl)silane] on wurtzite CoO(0001) with 5.7 bridging OH per nm² (a model of cobalt's native oxide), by each co-reactant", "what_changes": "the co-reactant", "about": "These values are gathered from the members' own records, and the series may have further members that aren't given here. A pair of members is compared in the methods that have both. The methods disagree on it if two put it in opposite orders, each by more than any stated margin, and it's otherwise too close to tell if one is within that margin. Signs are counted likewise. A percentage is null where the mean size is within the margin. Agreement between methods doesn't show that they're right.", "quantities": [{"quantity": "the energy of the fastest reaction's top, from the reactants, in eV", "methods_and_checks": ["Each member is the first loss from one small, full layer, of a molecule from its better-held half (or of the nearest pairs, for a disulfide). A molecule's going back as it came is left out of the losses by heat. Which sorts were searched depends on what lies near those molecules, such as a proton of the face's, so a difference between members may be their packings' doing. A lower path, or another reaction altogether, may exist. Plane-wave PAW DFT on slabs in the DFT code. Learned potentials proposed the structures, r²SCAN+rVV10 converged them, and any other method is a single point on those. Energies have no zero-point terms. The fastest of the searched reactions is taken for each member, by transition-state theory at 250 °C and 10 Pa, so its sort can change along the series. No rate can exceed the gas's collisions with a site. A star marks what is bound to the surface, and an amorphous face is one small patch, whose sites may not be typical. A product can fall back until its by-product leaves, or until a further step uses it up, which is assumed to take a second. An H atom that splits off an arriving molecule on a metal is assumed not to return. This method's transition states missed our check against measurements: r²SCAN+rVV10 put 18 of 19, mostly of small molecules on silicon and metals, lower against the gas than experiments do, and was off by 0.38 eV on average (76% of their mean size, or 3.7 decades in a rate at 250 °C), and rev-vdW-DF2 by 0.30 eV (59%). A second check judged r²SCAN+rVV10's mean errors by pass marks that we fixed beforehand. Its measurements are mostly of small molecules, and its desorptions mostly of weakly bound ones, near 200 K. The 55 free-energy barriers to desorption from metals were 22% off, mostly too high, which passes, but is no better than guessing one value for all (rev-vdW-DF2 was 30% off, mostly too low, and misses). Without Au and Ag r²SCAN+rVV10's error is 32%, which would miss. The 31 on bare oxides and graphite were 18% off, which passes (rev-vdW-DF2 was 29% off, and misses). The 20 prefactors of desorption were 1.5 decades off, mostly too high, which only just passes, but is no better than guessing one value for all. The 16 free-energy barriers to a first reaction on metals were 26% off, mostly too low, which misses (rev-vdW-DF2 was 26% off, mostly too low, and misses). The 14 free-energy barriers to a layer's decomposition on metals were 51% off, mostly too high, which misses, and is no better than guessing one value for all (rev-vdW-DF2 was 50% off, and misses). The worst was four times too high, in a perfect layer that left its fragments no free site, and 3 more layers gave no value. The 10 chances that a precursor reacts at a collision were 4.2 decades off, too high in 8, which misses, and is no better than guessing one value for all (rev-vdW-DF2 was 4.0 decades off, too high in 8, and misses). About half of those references are our estimates from the dose that saturates a face, whereas the calculation is for its best site. The 12 chances that H₂ or CH₄ reacts at a collision with a metal were 1.6 decades off, too high in 12, which passes (rev-vdW-DF2 was 1.0 decades off, too high in 10, and passes). The 43 full layers' densities were 27% off, which misses. On metals the outcome was right for 42 of 43 molecules that react on heating, and 18 of 27 that leave whole, which misses. Another 5 of its slowest cases hadn't ended. No rate was checked for a precursor of Mo, Ru or Hf, on a native oxide, or for any precursor on a layer. These are calculated steps on ideal slabs, and no forecast of whether or where a film grows, even where the methods agree. A rule that we built on such steps called 22 of 50 published cases of selective deposition rightly (44%), where always saying “no selectivity” gets 25. On the cobalt oxide, rev-vdW-DF2 and optB88-vdW nearly close the slab's gap (to 0.1 and 0.2 eV, against 0.9 in r²SCAN+rVV10 and 2.6 in HSE06-D3(BJ)), so their values there deserve less trust. For two layers' loss by heat they put the products 0.4 to 1.1 eV (18 to 36%) below r²SCAN+rVV10's, where HSE06-D3(BJ) put them 0.3 eV above."], "members": [{"member": "H₂O [water]", "note": "C₅H₁₃O₃Si* + H₂O → C₅H₁₄O₃Si + OH*. In r²SCAN+rVV10 its products lie 1.04 eV above that top, which can matter more to its rate. At the end of the path of C₅H₁₃O₃Si* + H₂O → C₅H₁₄O₃Si + OH*, what should leave has bonded to the rest of the co-reactant. So that state isn't the equation's products, and no energy is given for those on the surface. ", "r²SCAN+rVV10": 0.22, "rev-vdW-DF2": 0.33, "optB88-vdW": 0.29, "HSE06-D3(BJ)": 0.3}]}, {"quantity": "the fastest reaction's effective free-energy barrier G at 250 °C and 10 Pa, in eV, such that its rate for a site is (kT/h) exp(−G/kT)", "methods_and_checks": ["Each member is the first loss from one small, full layer, of a molecule from its better-held half (or of the nearest pairs, for a disulfide). A molecule's going back as it came is left out of the losses by heat. Which sorts were searched depends on what lies near those molecules, such as a proton of the face's, so a difference between members may be their packings' doing. A lower path, or another reaction altogether, may exist. Plane-wave PAW DFT on slabs in the DFT code. Learned potentials proposed the structures, r²SCAN+rVV10 converged them, and any other method is a single point on those. Energies have no zero-point terms. The fastest of the searched reactions is taken for each member, by transition-state theory at 250 °C and 10 Pa, so its sort can change along the series. No rate can exceed the gas's collisions with a site. A star marks what is bound to the surface, and an amorphous face is one small patch, whose sites may not be typical. A product can fall back until its by-product leaves, or until a further step uses it up, which is assumed to take a second. An H atom that splits off an arriving molecule on a metal is assumed not to return. This method's transition states missed our check against measurements: r²SCAN+rVV10 put 18 of 19, mostly of small molecules on silicon and metals, lower against the gas than experiments do, and was off by 0.38 eV on average (76% of their mean size, or 3.7 decades in a rate at 250 °C), and rev-vdW-DF2 by 0.30 eV (59%). A second check judged r²SCAN+rVV10's mean errors by pass marks that we fixed beforehand. Its measurements are mostly of small molecules, and its desorptions mostly of weakly bound ones, near 200 K. The 55 free-energy barriers to desorption from metals were 22% off, mostly too high, which passes, but is no better than guessing one value for all (rev-vdW-DF2 was 30% off, mostly too low, and misses). Without Au and Ag r²SCAN+rVV10's error is 32%, which would miss. The 31 on bare oxides and graphite were 18% off, which passes (rev-vdW-DF2 was 29% off, and misses). The 20 prefactors of desorption were 1.5 decades off, mostly too high, which only just passes, but is no better than guessing one value for all. The 16 free-energy barriers to a first reaction on metals were 26% off, mostly too low, which misses (rev-vdW-DF2 was 26% off, mostly too low, and misses). The 14 free-energy barriers to a layer's decomposition on metals were 51% off, mostly too high, which misses, and is no better than guessing one value for all (rev-vdW-DF2 was 50% off, and misses). The worst was four times too high, in a perfect layer that left its fragments no free site, and 3 more layers gave no value. The 10 chances that a precursor reacts at a collision were 4.2 decades off, too high in 8, which misses, and is no better than guessing one value for all (rev-vdW-DF2 was 4.0 decades off, too high in 8, and misses). About half of those references are our estimates from the dose that saturates a face, whereas the calculation is for its best site. The 12 chances that H₂ or CH₄ reacts at a collision with a metal were 1.6 decades off, too high in 12, which passes (rev-vdW-DF2 was 1.0 decades off, too high in 10, and passes). The 43 full layers' densities were 27% off, which misses. On metals the outcome was right for 42 of 43 molecules that react on heating, and 18 of 27 that leave whole, which misses. Another 5 of its slowest cases hadn't ended. No rate was checked for a precursor of Mo, Ru or Hf, on a native oxide, or for any precursor on a layer. These are calculated steps on ideal slabs, and no forecast of whether or where a film grows, even where the methods agree. A rule that we built on such steps called 22 of 50 published cases of selective deposition rightly (44%), where always saying “no selectivity” gets 25. On the cobalt oxide, rev-vdW-DF2 and optB88-vdW nearly close the slab's gap (to 0.1 and 0.2 eV, against 0.9 in r²SCAN+rVV10 and 2.6 in HSE06-D3(BJ)), so their values there deserve less trust. For two layers' loss by heat they put the products 0.4 to 1.1 eV (18 to 36%) below r²SCAN+rVV10's, where HSE06-D3(BJ) put them 0.3 eV above."], "members": [{"member": "H₂O [water]", "note": "C₅H₁₃O₃Si* + H₂O → C₅H₁₄O₃Si + OH*. In r²SCAN+rVV10 its products lie 1.04 eV above that top, which can matter more to its rate. In r²SCAN+rVV10 that rate is 10^-2.4 s⁻¹. At the end of the path of C₅H₁₃O₃Si* + H₂O → C₅H₁₄O₃Si + OH*, what should leave has bonded to the rest of the co-reactant. So that state isn't the equation's products, and no energy is given for those on the surface. ", "r²SCAN+rVV10": 1.61, "rev-vdW-DF2": 1.68, "optB88-vdW": 1.82, "HSE06-D3(BJ)": 1.67}]}]}